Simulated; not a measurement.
{"formula": "CoTcO5", "space_group": "C2/c", "property": "magnetic ground state among collinear orders", "method": {"name": "r²SCAN+U (U = 2.3 eV on Co)", "program": "dft", "known_error": "On oxides and halides with a U in our tests, it told rightly whether a magnet has a net moment or is an antiferromagnet in 158 of 184, missed measured ordered moments by 0.3 μB on average, and gave an order to 10 of 11 that really have none. Its competing phases and elements may have used any of our builds. Put on one zero, their energies agreed within 0.13 meV per atom in nine of ten, but about one magnetic run in fifty ended in another state."}, "notes": ["The moments are spins alone, and a site's is that within a sphere whose radius is about 0.4 of its atom's shortest bond.", "In our tests on oxides, the gap in r²SCAN with a U missed measured ones by 0.5 eV on average, and was about as often too wide as too narrow."], "caution": "Some of these results are doubtful; see the notes after them.", "values": {"magnetic_order": "antiferromagnetic", "kind_of_order_is_decided_in_this_method": true, "net_moment_μB_per_formula_unit": 0.0, "site_moments_μB": {"Co": [2.68, -2.68]}, "list_of_orders": [{"order": "the ground state's order (spins opposed in all of the Co–Co pairs at 3.49 Å and none at 5.80 Å)", "energy_meV_per_magnetic_atom": -266}, {"order": "spins opposed in all of the Co–Co pairs at 3.49 Å and half at 5.80 Å", "energy_meV_per_magnetic_atom": -265}, {"order": "spins opposed in all of the Co–Co pairs at 3.49 Å and all at 5.80 Å", "energy_meV_per_magnetic_atom": -263}, {"order": "spins opposed in half of the Co–Co pairs at 3.49 Å and all at 5.80 Å", "energy_meV_per_magnetic_atom": -140}, {"order": "parallel spins", "energy_meV_per_magnetic_atom": 0}]}, "structure": {"cell": {"a": 7.128, "b": 9.122, "c": 6.854, "beta": 110.23}, "sites": [["Co", "4a", 0, 0, 0], ["Tc", "4e", 0, 0.3337, 0.25], ["O", "4e", 0, 0.9576, 0.25], ["O", "8f", 0.0871, 0.2213, 0.1003], ["O", "8f", 0.1904, 0.4406, 0.4088]], "relaxed_in": "r²SCAN+U (U = 2.3 eV on Co)", "starting_structure": "a calculated one from the Alexandria database"}, "ground_state": {"method": "r²SCAN+U", "program": "dft", "energy_above_hull_meV_per_atom": 92}, "notes_on_the_results": {"notes": ["By their coarse meshes of k-points, the list's energies can be several meV off.", "Spins are opposed in all of the Co–Co pairs at 3.43 Å. The spins form alternating (001) layers, 3.2 Å apart. The pairs that O bridges at over 140° are Co–O–Co at 3.43 Å (155°), all opposed.", "This is the lowest state found from nine collinear starts. The list's distances and energies, per Co, are from rougher runs with fewer k-points, on the structure relaxed from parallel spins. With the two compared states relaxed and with the full k-points, this state lies 293 meV per Co below parallel spins. The list leaves out further states, from −138 up.", "The electrons with a U may settle in several states, and this is the lowest that a search found in this cell."]}}